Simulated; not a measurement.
{"formula": "Ba2P7I", "space_group": "P2_1/m", "property": "lattice thermal conductivity", "of": {"temperature_K": 600}, "method": {"name": "the phonons' Boltzmann equation with three-phonon, four-phonon and isotope scattering, and wave-like tunnelling between branches, on forces from r²SCAN+rVV10", "program": "The DFT code, phono3py 4.13 and FourPhonon 1.3, with our own scripts for the force constants", "known_error": "In our test of r²SCAN near 300 K on 7 crystals with such strongly damped phonons, it was typically a factor of 1.4 from the measured value, and mostly too low."}, "notes": ["The crystal is taken as perfectly ordered, and any mixing of its elements on one kind of site, as in a solid solution, would usually lower the conductivity, and greatly if their masses differ widely.", "The conductivity is a mean over directions, for the perfect lattice as it is at 0 K, whether or not that survives to this temperature.", "The force constants were fitted to the forces in 70 randomly displaced supercells, with Born charges found by perturbation theory with r²SCAN.", "The strongest bonds set the cubic forces' share, which says little of a loosely held atom.", "The carriers' medians are weighted by the heat that each mode carries, and that of the free path needn't be the product of the other two. These medians follow whichever modes still carry the heat, so more scattering can raise them.", "Branches are counted from the lowest at each wavevector.", "The phonons' mesh has 315 wavevectors, and a listed mode's share of the heat is that of all its equivalent wavevectors together. The modes nearest Γ also stand for the longer waves that the mesh misses, so their shares, and those of the lowest frequencies, depend on the mesh. The four-phonon rates are sampled at random, so the lifetime and share of a mode that is scattered mostly that way can be far off.", "Tunnelling between branches is in the conductivity, and is left out of the shares of the heat and of the medians.", "An element's sites are numbered in the order in which the structure lists them.", "Wavevectors q are in the reciprocal axes of the conventional cell.", "The values leave out spin–orbit coupling.", "The remaining notes are on the crystal's structure and ground state.", "The gap in r²SCAN+rVV10 is typically 20 to 30% too narrow, by our tests."], "caution": "Some of these results are doubtful; see the notes after them.", "values": {"conductivity_W_per_m_K": 0.73, "conductivity_by_axis_W_per_m_K": {"a": 0.74, "b": 0.71, "c": 0.74}, "principal_conductivities_W_per_m_K": [0.71, 0.71, 0.76], "isotopically_pure_conductivity_W_per_m_K": 0.73, "conductivity_in_100_nm_grains_W_per_m_K": 0.64, "conductivity_by_axis_within_one_100_nm_grain_W_per_m_K": {"a": 0.65, "b": 0.64, "c": 0.63}, "frequency_below_which_heat_is_carried_in_100_nm_grains_cm-1": {"50%": 39, "90%": 84}, "percent_of_heat_by_the_lowest_three_branches_in_100_nm_grains": 65, "lattice_thermal_diffusivity_mm2_per_s": 0.48, "isochoric_heat_capacity_MJ_per_m3_K": 1.51, "heat_carriers": {"median_free_path_nm": 9.8, "median_speed_km_per_s": 1.9, "median_lifetime_ps": 4.9, "percent_of_heat_capacity_that_carries_half_the_heat": 0.93}, "frequency_below_which_heat_is_carried_cm-1": {"50%": 37, "90%": 78}, "percent_of_heat_by_frequency_cm-1": {"0 to 20": 15, "20 to 30": 19, "30 to 40": 23, "40 to 50": 15, "50 to 60": 11, "60 to 70": 4, "70 to 80": 3, "80 to 90": 3, "90 to 100": 3, "over 100": 4}, "percent_of_heat_by_branch": {"1": 22, "2": 22, "3": 24, "4": 6, "5": 6, "6": 2, "7 to 60": 18}, "modes_that_carry_the_most_heat": [{"branch": 3, "at": "q = (0, 0, 1/5)", "equivalent_wavevectors": 2, "frequency_cm-1": 22, "speed_km_per_s": 3.8, "lifetime_ps": 18, "percent_of_heat": 3.5}, {"branch": 3, "at": "q = (1/9, 0, 0)", "equivalent_wavevectors": 2, "frequency_cm-1": 23, "speed_km_per_s": 3.8, "lifetime_ps": 12, "percent_of_heat": 2.5}, {"branch": 3, "at": "q = (0, 1/7, 1/5)", "equivalent_wavevectors": 4, "frequency_cm-1": 32, "speed_km_per_s": 3.3, "lifetime_ps": 7.4, "percent_of_heat": 2.3}, {"branch": 3, "at": "q = (1/9, 1/7, 0)", "equivalent_wavevectors": 4, "frequency_cm-1": 32, "speed_km_per_s": 3.4, "lifetime_ps": 6.7, "percent_of_heat": 2.2}, {"branch": 3, "at": "q = (1/9, 0, −1/5)", "equivalent_wavevectors": 2, "frequency_cm-1": 32, "speed_km_per_s": 4.0, "lifetime_ps": 9.0, "percent_of_heat": 1.9}, {"branch": 3, "at": "q = (1/9, 1/7, −1/5)", "equivalent_wavevectors": 4, "frequency_cm-1": 39, "speed_km_per_s": 3.1, "lifetime_ps": 6.6, "percent_of_heat": 1.6}, {"branch": 1, "at": "q = (0, 0, 1/5)", "equivalent_wavevectors": 2, "frequency_cm-1": 11, "speed_km_per_s": 2.0, "lifetime_ps": 28, "percent_of_heat": 1.5}, {"branch": 2, "at": "q = (1/9, 0, 0)", "equivalent_wavevectors": 2, "frequency_cm-1": 15, "speed_km_per_s": 2.5, "lifetime_ps": 16, "percent_of_heat": 1.4}], "heat_capacity_weighted_anharmonic_linewidth_percent_of_frequency": 4.5, "that_linewidth_without_four_phonon_scattering_percent": 1.9, "cubic_forces_at_classical_thermal_displacements_percent_of_harmonic": 24, "four_phonon_percent_of_heat_carrying_phonons_scattering": 15, "tunnelling_percent_of_conductivity": 19}, "structure": {"cell": {"a": 6.385, "b": 6.923, "c": 12.073, "beta": 95.99}, "sites": [["Ba", "2e", 0.0744, 0.25, 0.361], ["Ba", "2e", 0.302, 0.25, 0.9507], ["P", "2e", 0.4984, 0.25, 0.5519], ["P", "2e", 0.8344, 0.25, 0.5937], ["P", "2e", 0.8361, 0.25, 0.775], ["P", "4f", 0.3682, 0.5054, 0.1995], ["P", "4f", 0.3648, 0.0809, 0.6855], ["I", "2e", 0.8438, 0.25, 0.0864]], "relaxed_in": "r²SCAN+rVV10", "starting_structure": "a calculated one from the Materials Project"}, "ground_state": {"method": "r²SCAN+rVV10", "program": "dft", "energy_above_hull_meV_per_atom": 0, "magnetic_order": "none"}, "notes_on_the_results": {"notes": ["The direction of the lowest principal value lies 40° from the normal to a and b.", "The conductivity would be 22% higher without four-phonon scattering, and unchanged in the relaxation-time approximation.", "Our own correction for the longest sound waves, which phono3py's mesh samples poorly, gives 11% of the conductivity.", "The grains' walls are taken to scatter every phonon. The conductivity in grains includes 0.14 W/(m K) of tunnelling, which was calculated again with the walls' scattering added to the modes' widths. The values by axis within one grain include tunnelling.", "Tunnelling isn't calculated again for the mean values without four-phonon scattering and with one isotope of each element, but is held at 0.13 W/(m K).", "By the fitted force constants, the lowest optical mode at Γ is 45 cm⁻¹, moving the atoms mostly along b, with 57% of its kinetic energy on Ba (51% on Ba1), 30% on P and 12% on I; and the lowest mode of the waves that double the cell, at q = (0, 0, 1/2), is 24 cm⁻¹, moving the atoms mostly along b, with 48% of its kinetic energy on Ba (33% on Ba2 and 15% on Ba1), 31% on I and 21% on P. Under 40 cm⁻¹ the fit can be off by tens of cm⁻¹, and can hide a weak instability. A mode can be low because its atoms are heavy, so these shares needn't show which atom is held most loosely.", "At 600 K its phonons are strongly damped. Heat then also shifts their frequencies, which is left out, and can change the value by a third or more.", "A separate calculation of its harmonic spectrum, by frozen waves, found no imaginary mode at its own wavevectors."]}, "run_times": {"this_property": ["Drawing of randomly displaced supercells: 1 s on 4 vCPUs (AMD EPYC).", "r²SCAN+rVV10 single point, 74 runs: from 13 s (60 atoms, 6 k-points) to 44 s (100 atoms, 2×2×2 k-mesh) on 16 vCPUs (AMD EPYC), summing to 27 min.", "r²SCAN DFPT permittivity and Born charges with their ground state (20 atoms, 36 k-points, further k-points of its own for the field's response): 64 s on 16 vCPUs (AMD EPYC).", "phono3py and FourPhonon, phonon Boltzmann transport with three-phonon scattering and randomly sampled four-phonon processes, after a fit of force constants to given forces (20 atoms, 315 three-phonon q-points): 6.7 min on 16 vCPUs (AMD EPYC).", "Together these used 9.3 vCPU-hours."]}}